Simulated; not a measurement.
{"formula": "BaLa2Ta2N6", "space_group": "I4/mmm", "property": "electric field gradients and quadrupole couplings", "method": {"name": "r²SCAN", "program": "dft", "known_error": "In our tests on 74 crystals, 83 quadrupole couplings of various elements lay typically 10% from the measured ones, and within 25% four times in five, though small ones can be far off."}, "notes": ["The gradients are for atoms at rest. Vzz is the tensor's principal value of largest size. A coupling is the size of eQVzz/h, for the isotope's tabulated quadrupole moment Q (Stone, IAEA, INDC(NDS)-0833, 2021). A site's number counts its element's sites in the structure's order.", "Spin–orbit coupling is left out, which can move the gradients at and beside Ta. In our tests it moved some heavy elements' by next to nothing, and Bi's in Bi₂Se₃ by over half."], "caution": "Some of these results are doubtful; see the notes after them.", "structure": {"cell": {"a": 4.103, "c": 21.107}, "sites": [["Ba", "2a", 0, 0, 0], ["La", "4e", 0, 0, 0.1812], ["Ta", "4e", 0, 0, 0.3895], ["N", "4e", 0, 0, 0.2997], ["N", "8g", 0, 0.5, 0.0963]], "relaxed_in": "r²SCAN", "starting_structure": "a calculated one, made by putting other elements into a structure from the Materials Project or the Crystallography Open Database and relaxing it with the learned potential PET-OMat"}, "values": {"sites": {"Ba": {"Vzz_1e21_V_per_m2": -15.4, "asymmetry": 0.0, "isotope": "137Ba", "quadrupole_coupling_size_MHz": 87.6, "highest_NQR_line_MHz": 43.8}, "La": {"Vzz_1e21_V_per_m2": -15.1, "asymmetry": 0.0, "isotope": "139La", "quadrupole_coupling_size_MHz": 75.1, "highest_NQR_line_MHz": 16.1}, "Ta": {"Vzz_1e21_V_per_m2": 51.1, "asymmetry": 0.0, "isotope": "181Ta", "quadrupole_coupling_size_MHz": 3919, "highest_NQR_line_MHz": 840}, "N1": {"Vzz_1e21_V_per_m2": -2.56, "asymmetry": 0.0, "Vzz_axis": "along c (towards a neighbouring Ta)", "isotope": "14N", "quadrupole_coupling_size_MHz": 1.26, "highest_NQR_line_MHz": 0.948}, "N2": {"Vzz_1e21_V_per_m2": 2.29, "asymmetry": 0.23, "Vzz_axis": "along c", "isotope": "14N", "quadrupole_coupling_size_MHz": 1.13, "highest_NQR_line_MHz": 0.913}}}, "ground_state": {"method": "r²SCAN", "program": "dft", "energy_above_hull_meV_per_atom": 25, "magnetic_order": "none"}, "notes_on_the_results": {"notes": ["By Löwdin's projections, N1's p orbital along the axis of Vzz holds 1.37 electrons, and the two across it 1.37 each on average; N2's p orbital along the axis of Vzz holds 1.37 electrons, and the two across it 1.42 each on average. These counts move charge from anions to cations, so they compare only between sites with like neighbours, and to about 0.03 electron. In our tests an imbalance of under 0.2 electron followed the gradient poorly.", "At Ba, La and Ta, a coarser mesh of k-points may change the gradient by up to a quarter, or by 0.04 × 10²¹ V/m² where it is small.", "The remaining notes are on the crystal's structure and ground state.", "The ground state's bands, in r²SCAN, touch or overlap only slightly, and that functional can close a real gap."]}, "run_times": {"this_property": ["r²SCAN single point with electric field gradients (11 atoms, 1,024 k-points): 9 s on 16 vCPUs (AMD EPYC).", "r²SCAN single point with electric field gradients (11 atoms, 576 k-points): 16 s on 4 vCPUs (AMD EPYC).", "r²SCAN single point (11 atoms, 576 k-points): 18 s on 4 vCPUs (AMD EPYC).", "Together these used 4.7 vCPU-minutes."]}}